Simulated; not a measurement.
{"formula": "Na2BeSiO4", "space_group": "P2_1/c", "property": "point defect", "of": {"defect": "Na vacancy", "site": ["Na", "4e", 0.2642, 0.6837, 0.1397]}, "method": {"name": "r²SCAN supercell at one k-point, searched from several starting structures in PBEsol, corrected for its size, and set against HSE06's band edges", "program": "VASP 6.6.1, with our DFT code for the band edges and the permittivity, and pydefect 0.10.1 for the correction", "known_error": "This sort of defect wasn't checked systematically, but donors' levels deeper than 0.1 eV were 0.4 eV from measured ones on average, and anion vacancies' 0.6 eV, and localised holes were up to 0.8 eV too deep; formation energies were 0.5 eV off for Schottky and Frenkel pairs, nearly all in halides, and a like calculation of neutral oxygen vacancies was 0.8 eV off."}, "notes": ["The remaining notes are on the crystal's structure and ground state.", "The gap in r²SCAN is typically 20 to 30% too narrow, by our tests."], "caution": "Some of these results are doubtful; see the notes after them.", "structure": {"cell": {"a": 7.023, "b": 4.938, "c": 9.896, "beta": 90.03}, "sites": [["Na", "4e", 0.0015, 0.2097, 0.1102], ["Na", "4e", 0.2642, 0.6837, 0.1397], ["Be", "4e", 0.499, 0.6582, 0.412], ["Si", "4e", 0.278, 0.156, 0.3419], ["O", "4e", 0.0605, 0.2354, 0.3756], ["O", "4e", 0.3143, 0.6635, 0.8787], ["O", "4e", 0.3174, 0.207, 0.1807], ["O", "4e", 0.4385, 0.168, 0.9254]], "relaxed_in": "r²SCAN", "starting_structure": "a calculated one from the Materials Project"}, "values": {"host_band_gap_eV": 6.53, "stable_charges": [0, -1], "further_charges_may_be_stable": true, "transition_levels": [{"charges": "0/-1", "above_valence_band_eV": 1.84, "below_conduction_band_eV": 4.69, "kind": "hole localised at the defect"}], "formation_energy_with_fermi_level_at_valence_band_top_eV": {"0": 1.51, "-1": 3.35}, "formation_energy_with_fermi_level_in_mid_gap_eV": 0.09, "growth_for_these_energies": {"favours_the_defect": "most", "chemical_potentials_from_elements_at_0_K_eV": {"Na": -2.5}, "in_equilibrium_with": ["O₂ gas at 1000 K and 1 bar", "solid BeO from the Materials Project", "solid Na₂BeSi₂O₆ from the Materials Project"]}, "opposite_growth": {"chemical_potentials_from_elements_at_0_K_eV": {"Na": 0.0}, "in_equilibrium_with": ["elemental Na"], "adds_to_formation_energy_eV": 2.5}, "unpaired_electrons": {"0": 1, "-1": 0}, "capture_of_a_carrier": {"charge_before": 0, "captures": "electron", "zero_phonon_line_eV": 4.69, "relaxation_energy_eV": 1.44, "mean_phonon_energy_meV": 81, "huang_rhys_factor": 17.8, "classical_barrier_to_nonradiative_capture_eV": 1.82, "emission_peak_if_radiative_eV": 3.24, "emission_width_at_300_K_eV": 0.84}}, "ground_state": {"method": "r²SCAN", "program": "our DFT code", "energy_above_hull_meV_per_atom": 0, "magnetic_order": "none"}, "notes_on_the_results": {"notes": ["Charges from +1 to −1 were calculated, in a supercell of 128 atoms whose images lie 12.1 Å apart. There, at one mean-value k-point, away from Γ, VASP relaxed seven defect structures with PBEsol, and then, with r²SCAN, the best at each charge that the defect held. A relaxation stops, often at its first step in the second functional, once it is predicted to gain under 4 meV more in the first or 8 meV in the second, and that gain is counted. One that runs out of steps may have up to 50 meV left. The size correction (after Kumagai and Oba) uses a static permittivity of 4.8 to 7.7 by axis. Of two sites it is on the one that is lowest at a charge of −1, by 0.13 eV in PBEsol. Its other charges were started only there, and on another site its levels may differ.", "Aligned by the mean electrostatic potential, HSE06's valence-band top lies 0.83 eV below r²SCAN's, and its conduction-band bottom 0.20 eV above r²SCAN's, whose gap is 5.49 eV with the supercell's settings. Unless it is said below, a deep level stays put while those edges move, so its depth changes by that edge's shift.", "At the level (0/−1) the hole is localised on a single O (one with 4 Na and 1 Si neighbours). Its energy is taken from the orbital that it empties, in the distorted cell with that orbital filled, since r²SCAN would spread it out, and moves with the valence-band top from r²SCAN to HSE06. It isn't known whether the defect can turn positive, since no starting structure put a second hole into the first one's distortion.", "At a charge of −1, its 6 nearest O (at first 2.30 to 2.64 Å away) move about 0.1 Å outwards. At a charge of 0 the defect has the localised hole. 83% of its orbital is on one O, with 7% on another O nearby. The first O's bond to Si, of 1.60 Å, lengthens by 0.09 Å, and its 4 bonds to Na, of 2.30 to 2.51 Å, lengthen by between 0.16 and 0.22 Å.", "At a charge of 0 the defect can capture an electron from the conduction-band bottom, which frees 4.69 eV. The atoms then move, by 2.5 amu^½ Å in mass-weighted distance, and give 1.44 eV to phonons, so the emission peaks at 3.24 eV. Of that relaxation, 0.43 eV is the correction for the cell's size, mostly for the ions' polarisation beyond it. The motion and its forces are only those within the cell. By the forces that set off that motion, the phonons' mean energy is 81 meV, and so the Huang–Rhys factor is 18. That makes the band 0.81 eV wide at half its height in the cold, and 0.84 eV at 300 K. The two states' parabolas cross 1.8 eV up, which is the classical barrier to capture without light. Any error in HSE06's gap passes into these energies. Stiff modes rule the phonons' mean energy, so the Huang–Rhys factor is a lower bound. In our tests in GaN, this method's emission peaks were 0.15 to 0.9 eV too low.", "By this method a hole also traps itself in the perfect crystal, by 1.04 eV, so no more than the rest of its depth binds it to the defect.", "O₂ is taken as no richer than at 1000 K and 1 bar, and all else is at 0 K. With the Fermi level less than 3.17 eV below the conduction-band bottom its energy is below zero, so it would form until it had pushed the Fermi level back.", "HSE06 often makes so wide a gap too narrow, by a few tenths of an eV or, in the widest, by over 2 eV, so levels may lie further from one edge or both than is given, and one just inside the true gap may be missed. The edges' error also passes into the formation energies of charged states, and of those with a shallow or localised carrier."]}, "run_times": {"this_property": ["Our DFT code, r²SCAN single point (32 atoms, 32 k-points): 15 s on 4 vCPUs (Intel Xeon 6975P-C).", "Our DFT code, HSE06 single point with band energies (32 atoms, 18 k-points, bands at 1 k-point): 2.2 min on 16 vCPUs (Intel Xeon).", "Our DFT code, r²SCAN single point with band energies (32 atoms, 72 k-points, bands at 4 k-points): 41 s on 4 vCPUs (Intel Xeon Platinum 8488C).", "Our DFT code, r²SCAN DFPT Γ-point phonons, permittivity and Born charges with their ground state (32 atoms, 32 k-points, further k-points of its own for the field's response): 40 s on 16 vCPUs (AMD EPYC).", "pydefect, finite-size charge corrections, 15 runs: 2 to 3 s each on 4 vCPUs (AMD EPYC), summing to 33 s.", "Its runs, timed or not, include those on the perfect crystal, and any on an element, but not those behind its hull of competing phases."]}}